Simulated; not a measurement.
{"material": "amorphous La₂O₃", "defect": "Ti in place of La", "method": "These results are calculated by density functional theory, in the hybrid HSE06 unless a key names another functional. The film is modelled by 6 periodic cells, with no surface, which were chosen from 9 for a low energy and a wide gap. First the learned potential PET-MAD-S 1.6 quenched them from the melt at about 400 K/ps, with springs to keep hot anions from pairing. r²SCAN then aged each by keeping whichever of over 100 local disturbances lowered it, and r²SCAN+rVV10 relaxed it to zero stress. Plain r²SCAN then relaxed its atoms once more. Each site is a random La atom of a cell. The film only relaxes about the defect, and isn't melted or annealed with it, so an impurity that was there during growth may be bonded otherwise. Our plane-wave PAW DFT code relaxed each charge at fixed volume and spin, first in r²SCAN (500 eV) from distorted starts and from the neighbouring charges' structures, and then in HSE06 (450 eV) from the best of those, at Γ. Spin–orbit coupling and zero-point motion are left out. Charged cells have Kumagai and Oba's correction, and vertical levels that of Gake et al., both in our own code, with the film's dielectric constants from perturbation theory in r²SCAN, at Γ in one to three of its cells.", "known_error": "In our tests, mostly on vacancies, H and main-group guests in oxides and nitrides, a site's thermodynamic level in HSE06 moved by 0.05 eV in VASP at the same structures (root mean square), by 0.2 in a cell four times as large, and by 0.2 with 60% more starts, which moved a mean of six sites by 0.1. Most hardly moved, and a few by 1 eV or more. Those starts moved HSE06's vertical levels by 0.4 eV, and formation energies in both HSE06 and r²SCAN by 0.2, apart from two sites in Si₃N₄. Where we compared them, HSE06's gaps of such cells lay from about 1.5 eV under measured ones (SiO₂ and AlN) to about 1 over (Nb₂O₅), so whether a level near an edge is in a real film's gap isn't settled.", "check_against_measurements": "In HSE06, eleven vertical levels in amorphous oxides were 0.9 eV from measured absorption, photoemission and detrapping energies (root mean square), which misses our bar of 0.6, though an absorption also has the attraction that these leave out. The error in a change was 1.2 eV, against 2.1 for predicting none. HSE06's thermodynamic levels in two silicate glasses failed against redox potentials in melts: under 80% of pairs were in order, and changes were worse than predicting none. A melt compensates each charge and these cells don't, and the errors follow the defect's charge, by about 1 eV for each unit.", "definitions": "A level is the Fermi level at which two relaxed charges are equal in energy, whatever barrier lies between them. A vertical level keeps the atoms of its first charge, and has no attraction between electron and hole. Each method's edges are its own highest filled and lowest empty levels of the same cell with nothing added. They can be tail states, and they and the film's own traps can lie on the miscoordinated atoms that a fast quench leaves. U is the level at which a charge gains an electron less that at which it loses one. It is given only at sites where every carrier is on or beside the defect, and the spin on the Ti changes in both steps with no bond between anions made or broken, so its mean needn't be the difference of the mean levels. A carrier counts as spread if under about half of it lies in a sphere of 15 atoms' volume. So small a cell can't hold a shallow, hydrogen-like state. A state with no unpaired electron is spin-restricted. Each method has its own state of each charge, which is the lowest that it found, except that one with a spread carrier has to be 0.7 eV lower to count, and one with a carrier trapped elsewhere 0.5 eV. Charges that weren't tried can be lower, as the film itself can trap further carriers. A bond is any contact within 0.45 Å of the covalent radii's sum that no third atom bridges at over 80°. Formation energies have the Fermi level at the method's own valence edge, and exchange atoms with ω-Ti and double hcp La. They leave out what the glass itself gained, where undoing the defect shows a gain. If the Ti held all the change, its formal valence would be the charge plus 3. An atom's spin or share is that in its Voronoi cell.", "charges_tried": ["+1", "0", "−1"], "site": "2 of 6", "place_angstrom": [5.31, 8.68, 8.92], "bonds_of_the_La_that_was_there_in_r2scan": "O at 2.29, O at 2.34, O at 2.46, O at 2.51, O at 2.54, O at 2.90 Å", "the_host_cells_atoms_by_number_of_bonds_in_r2scan": {"La": {"5": 3, "6": 22, "7": 17}, "O": {"3": 2, "4": 45, "5": 16}}, "structure_before_relaxing_made_from_the_r2scan_host": {"lattice_angstrom": [[12.335, 0.01, 0.877], [-0.002, 11.913, -0.196], [0.878, -0.191, 12.396]], "positions_angstrom": {"La1": [11.72, 5.11, 2.46], "La2": [-0.55, 11.29, 6.89], "La3": [0.9, 1.71, 1.1], "La4": [11.91, 8.24, 10.0], "La5": [2.47, 1.95, 6.88], "La6": [9.35, 4.81, 5.57], "La7": [5.28, 7.83, 4.28], "La8": [2.35, 6.82, 10.93], "La9": [1.89, 8.21, 2.51], "La10": [5.73, 7.85, 12.79], "La11": [8.53, 6.84, 8.87], "La12": [2.26, 8.27, 6.53], "La13": [7.99, 1.18, 5.45], "La14": [11.58, 1.24, 11.37], "La15": [8.39, 9.95, 6.96], "La16": [6.01, 4.24, 5.28], "La17": [12.45, 4.73, 8.74], "La18": [10.78, 10.87, 4.15], "La19": [6.68, 4.96, 1.93], "La20": [8.9, 7.6, 3.57], "La21": [12.09, 2.6, 5.4], "La22": [7.6, 1.67, 12.26], "La23": [9.28, 2.29, 2.24], "La24": [8.81, 10.61, 10.52], "La25": [4.78, 1.64, 3.23], "La26": [5.71, 0.94, 9.25], "La27": [4.99, 11.0, 5.89], "La28": [4.18, 5.23, 8.03], "La29": [11.47, 10.15, 0.89], "La30": [1.86, 11.37, 3.78], "La31": [7.36, 10.86, 2.18], "La32": [6.46, 4.61, 10.71], "La33": [4.02, 11.33, 0.02], "La34": [8.42, 8.11, 0.33], "La35": [2.36, 10.85, 9.66], "La36": [3.16, 4.82, 1.18], "La37": [2.68, 2.66, 10.33], "La38": [10.42, 4.86, 11.69], "La39": [9.26, 2.66, 8.71], "La40": [11.43, 7.8, 6.16], "La41": [2.6, 4.99, 4.57], "O42": [13.7, 0.99, 9.83], "O43": [10.68, 9.62, 11.58], "O44": [9.04, 0.3, 3.48], "O45": [5.75, 0.48, 1.49], "O46": [4.12, 3.51, 6.28], "O47": [9.9, 0.02, 6.37], "O48": [3.83, 12.54, 10.68], "O49": [4.22, 10.81, 8.15], "O50": [10.41, 9.34, 8.23], "O51": [6.82, 8.51, 2.63], "O52": [7.16, 2.91, 3.63], "O53": [9.44, 6.22, 1.58], "O54": [1.07, 9.84, 7.94], "O55": [4.53, 5.93, 11.65], "O56": [6.68, -0.18, 10.95], "O57": [13.6, 3.72, 6.82], "O58": [6.92, 11.98, 7.09], "O59": [12.28, 0.83, 3.84], "O60": [8.77, 4.7, 9.81], "O61": [4.46, 9.42, 14.0], "O62": [2.85, 0.79, 2.04], "O63": [1.49, 7.08, 4.57], "O64": [8.97, 3.46, 13.06], "O65": [13.6, 8.9, 11.7], "O66": [9.36, 6.72, 6.78], "O67": [0.82, 0.82, 5.74], "O68": [2.44, 3.52, 12.39], "O69": [7.61, 9.08, 9.07], "O70": [3.99, 6.8, 2.36], "O71": [4.2, 6.32, 5.82], "O72": [7.81, 3.28, 6.62], "O73": [9.55, 9.46, 2.18], "O74": [2.21, 4.11, 8.59], "O75": [9.97, 7.04, 10.69], "O76": [10.15, 0.45, 9.63], "O77": [0.04, 12.14, -0.8], "O78": [4.74, 3.26, 9.47], "O79": [6.17, 6.3, 8.95], "O80": [8.75, 0.69, 0.34], "O81": [6.63, 6.41, 0.06], "O82": [4.5, 4.07, 3.35], "O83": [7.11, 6.02, 4.21], "O84": [11.06, 3.02, 0.91], "O85": [7.36, 2.37, 10.06], "O86": [0.24, 6.95, 7.19], "O87": [5.2, 3.7, 0.49], "O88": [6.73, 9.67, 0.01], "O89": [1.15, 6.62, 0.94], "O90": [3.41, 9.48, 4.81], "O91": [10.41, 3.51, 3.92], "O92": [3.61, 9.33, -1.38], "O93": [6.29, -0.03, 4.3], "O94": [11.18, 3.22, 10.17], "O95": [3.25, 7.37, 8.6], "O96": [12.62, 5.98, 11.01], "O97": [12.51, -1.95, 6.03], "O98": [9.59, 9.13, 5.15], "O99": [1.11, 3.88, 2.87], "O100": [6.24, 9.04, 6.2], "O101": [10.73, 3.74, 7.1], "O102": [12.7, 9.93, 2.89], "O103": [10.87, 6.38, 4.28], "O104": [3.54, 0.73, 5.07], "Ti105": [5.31, 8.68, 8.92]}}, "gap_in_hse06_ev": 4.82, "gap_in_r2scan_ev": 3.8, "levels": [{"charges": "+1/0", "above_valence_edge_in_hse06_ev": 3.9, "below_conduction_edge_in_hse06_ev": 0.92, "above_valence_edge_in_r2scan_ev": 3.09}, {"charges": "0/−1", "above_valence_edge_in_hse06_ev": 4.11, "below_conduction_edge_in_hse06_ev": 0.72, "above_valence_edge_in_r2scan_ev": 3.33}], "vertical_levels": [{"from_charge": "−1", "to_charge": "0", "above_valence_edge_in_hse06_ev": 3.17, "below_conduction_edge_in_hse06_ev": 1.65}], "u_by_charge_in_hse06_ev": {"0": 0.21}, "states_in_hse06": [{"charge": "+1", "unpaired_electrons": 0, "lowest_of_the_charges_tried_at_fermi_levels": "below 3.90 eV", "formation_energy_in_r2scan_ev": -2.19, "correction_included_in_hse06_ev": -0.04, "bonds_of_the_added_Ti": "O at 1.78, O at 1.82, O at 1.82, O at 1.88 Å", "unpaired_electrons_tried_in_either_method": [0], "starts": {"HSE06": 1, "r²SCAN": 10}, "largest_force_ev_per_angstrom": 0.013, "relaxed_positions_of_atoms_that_moved_over_0.15_angstrom": {"La1": [11.6, 5.03, 2.65], "La5": [2.6, 1.76, 6.85], "La6": [9.29, 4.82, 5.72], "La8": [2.15, 6.45, 11.08], "La11": [8.46, 7.06, 8.92], "La12": [2.23, 8.44, 6.34], "La16": [5.96, 4.11, 5.15], "La19": [6.91, 5.1, 1.89], "La20": [8.76, 7.68, 3.73], "La24": [8.96, 10.71, 10.54], "La26": [5.87, 1.02, 9.17], "La29": [11.69, 10.09, 0.8], "La31": [7.23, 10.76, 2.35], "La33": [4.17, 11.33, -0.09], "La34": [8.48, 8.22, 0.42], "La35": [2.58, 10.95, 9.38], "La37": [2.89, 2.67, 10.29], "La38": [10.22, 5.04, 11.62], "La41": [2.49, 4.99, 4.68], "O42": [13.76, 1.22, 9.91], "O43": [10.83, 9.68, 11.65], "O48": [4.01, 12.51, 10.61], "O49": [3.96, 12.05, 7.73], "O50": [10.15, 9.49, 8.5], "O51": [6.74, 8.22, 2.37], "O53": [9.18, 6.23, 1.7], "O56": [6.88, -0.08, 10.92], "O57": [13.6, 3.73, 7.01], "O60": [8.67, 4.89, 9.68], "O61": [4.42, 9.32, 13.67], "O63": [1.41, 7.08, 4.43], "O65": [13.75, 8.69, 11.64], "O66": [9.31, 6.82, 6.88], "O68": [2.61, 3.39, 12.36], "O69": [7.13, 9.2, 8.8], "O71": [3.97, 6.46, 5.92], "O74": [2.35, 4.8, 9.1], "O75": [9.88, 7.24, 10.65], "O76": [10.28, 0.55, 9.61], "O78": [4.85, 3.36, 9.34], "O79": [5.88, 6.74, 9.09], "O80": [8.84, 0.79, 0.19], "O81": [6.76, 6.36, -0.1], "O82": [4.3, 4.0, 3.43], "O84": [11.18, 2.91, 1.17], "O85": [7.43, 2.52, 10.17], "O89": [0.99, 6.5, 0.97], "O90": [3.47, 9.46, 4.65], "O91": [10.27, 3.42, 4.1], "O92": [4.01, 9.33, -1.69], "O93": [6.2, 0.1, 4.32], "O94": [11.12, 3.36, 10.24], "O95": [4.14, 9.04, 7.94], "O96": [12.36, 6.03, 11.09], "O97": [12.68, -2.08, 6.18], "O98": [9.83, 9.1, 5.2], "O99": [0.99, 3.88, 2.98], "O100": [6.75, 9.24, 5.22], "O103": [10.69, 6.32, 4.35], "Ti105": [5.45, 8.57, 9.11]}}, {"charge": "0", "unpaired_electrons": 1, "carriers": "on or beside the defect", "lowest_of_the_charges_tried_at_fermi_levels": "above 3.90 eV and below 4.11 eV", "formation_energy_in_r2scan_ev": 0.9, "bonds_of_the_added_Ti": "O at 1.78, O at 1.83, O at 1.85, O at 1.94 Å", "atoms_with_most_spin": [{"atom": "La28", "spin": 0.21, "from_the_added_atom_angstrom": 3.6, "bonds": "O at 2.29, O at 2.35, O at 2.44, O at 2.45, O at 2.45 Å"}, {"atom": "La8", "spin": 0.15, "from_the_added_atom_angstrom": 4.3, "bonds": "O at 2.33, O at 2.36, O at 2.37, O at 2.52, O at 2.69 Å"}, {"atom": "Ti105", "spin": 0.15}, {"atom": "La12", "spin": 0.11, "from_the_added_atom_angstrom": 4.0, "bonds": "O at 2.36, O at 2.49, O at 2.50, O at 2.56, O at 2.59, O at 2.59, O at 2.90 Å"}], "unpaired_electrons_tried_in_either_method": [1], "starts": {"HSE06": 1, "r²SCAN": 13}, "largest_force_ev_per_angstrom": 0.028, "relaxed_positions_of_atoms_that_moved_over_0.15_angstrom": {"La1": [11.62, 5.03, 2.62], "La5": [2.58, 1.8, 6.85], "La6": [9.29, 4.83, 5.7], "La8": [2.17, 6.47, 10.99], "La9": [1.92, 8.16, 2.36], "La10": [5.83, 7.76, 12.69], "La11": [8.45, 7.05, 8.9], "La12": [2.3, 8.35, 6.41], "La16": [5.95, 4.13, 5.17], "La19": [6.88, 5.09, 1.88], "La20": [8.76, 7.67, 3.71], "La24": [8.95, 10.68, 10.51], "La26": [5.88, 1.02, 9.17], "La29": [11.65, 10.1, 0.8], "La31": [7.22, 10.76, 2.38], "La33": [4.19, 11.31, -0.1], "La35": [2.63, 10.9, 9.32], "La37": [2.89, 2.6, 10.27], "La38": [10.22, 5.04, 11.61], "O42": [13.73, 1.13, 9.9], "O48": [4.02, 12.44, 10.6], "O49": [3.96, 12.14, 7.73], "O50": [10.14, 9.51, 8.5], "O51": [6.74, 8.22, 2.35], "O53": [9.19, 6.24, 1.68], "O56": [6.89, -0.09, 10.92], "O60": [8.69, 4.87, 9.68], "O61": [4.41, 9.3, 13.63], "O65": [13.7, 8.69, 11.68], "O68": [2.65, 3.33, 12.35], "O69": [7.12, 9.13, 8.79], "O71": [4.0, 6.47, 5.9], "O74": [2.29, 4.58, 9.06], "O75": [9.87, 7.24, 10.64], "O76": [10.27, 0.55, 9.62], "O78": [4.86, 3.33, 9.36], "O79": [5.93, 6.68, 9.01], "O80": [8.85, 0.8, 0.21], "O81": [6.75, 6.36, -0.12], "O82": [4.32, 4.01, 3.4], "O84": [11.19, 2.95, 1.19], "O85": [7.45, 2.51, 10.17], "O89": [1.04, 6.48, 0.94], "O90": [3.45, 9.46, 4.67], "O91": [10.28, 3.43, 4.09], "O92": [3.95, 9.34, -1.78], "O93": [6.2, 0.12, 4.32], "O94": [11.12, 3.35, 10.24], "O95": [4.25, 9.26, 7.79], "O96": [12.37, 6.03, 11.03], "O98": [9.8, 9.1, 5.19], "O100": [6.75, 9.27, 5.16], "O103": [10.71, 6.32, 4.33], "Ti105": [5.38, 8.53, 9.04]}}, {"charge": "−1", "unpaired_electrons": 0, "carriers": "on or beside the defect", "lowest_of_the_charges_tried_at_fermi_levels": "above 4.11 eV", "formation_energy_in_r2scan_ev": 4.23, "correction_included_in_hse06_ev": 0.16, "bonds_of_the_added_Ti": "O at 1.82, O at 1.96, O at 2.02, O at 2.02 Å", "other_minima": [{"uncorrected_energy_over_this_in_hse06_ev": 0.31, "unpaired_electrons": 2}], "unpaired_electrons_tried_in_either_method": [0, 2], "starts": {"HSE06": 2, "r²SCAN": 17}, "largest_force_ev_per_angstrom": 0.023, "relaxed_positions_of_atoms_that_moved_over_0.15_angstrom": {"La1": [11.65, 5.05, 2.64], "La5": [2.6, 1.77, 6.86], "La6": [9.28, 4.89, 5.7], "La7": [5.2, 7.73, 4.12], "La8": [2.29, 6.62, 10.83], "La9": [1.88, 8.13, 2.34], "La10": [5.82, 7.76, 12.67], "La12": [2.41, 8.2, 6.55], "La15": [8.11, 9.63, 6.88], "La16": [5.93, 4.16, 5.14], "La19": [6.89, 5.11, 1.86], "La20": [8.75, 7.71, 3.72], "La21": [11.93, 2.47, 5.58], "La31": [7.21, 10.75, 2.46], "La33": [4.18, 11.28, -0.1], "La35": [2.49, 10.94, 9.45], "La37": [2.86, 2.63, 10.28], "La38": [10.29, 5.02, 11.65], "La41": [2.44, 4.91, 4.64], "O42": [13.71, 1.12, 9.93], "O47": [10.21, 0.57, 6.26], "O48": [3.99, 12.44, 10.61], "O49": [3.95, 12.0, 7.7], "O50": [10.11, 9.52, 8.44], "O51": [6.72, 8.11, 2.28], "O53": [9.18, 6.24, 1.67], "O56": [6.87, -0.13, 10.93], "O57": [13.54, 3.67, 6.99], "O58": [7.05, 11.8, 7.04], "O61": [4.41, 9.29, 13.69], "O66": [9.16, 6.96, 6.78], "O68": [2.68, 3.28, 12.38], "O69": [7.14, 8.93, 8.97], "O71": [4.01, 6.38, 5.81], "O74": [2.31, 4.61, 9.06], "O75": [9.9, 7.2, 10.66], "O78": [4.84, 3.23, 9.35], "O80": [8.89, 0.85, 0.32], "O81": [6.73, 6.34, -0.15], "O82": [4.28, 4.02, 3.38], "O84": [11.18, 2.99, 1.21], "O89": [1.06, 6.5, 0.88], "O91": [10.28, 3.48, 4.12], "O92": [3.85, 9.37, -1.77], "O93": [6.2, 0.2, 4.34], "O95": [3.52, 7.43, 8.69], "O96": [12.43, 6.09, 11.0], "O98": [9.71, 9.22, 5.25], "O100": [6.78, 9.34, 4.88], "O101": [10.69, 3.91, 7.23], "O103": [10.72, 6.41, 4.34], "Ti105": [5.3, 8.27, 9.16]}}]}